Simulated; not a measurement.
{"formula": "YAg5Ga7", "space_group": "Imm2", "property": "Bader charges", "method": {"name": "r²SCAN, with Bader's analysis of the density", "program": "our DFT code", "known_error": "In our tests on over 100 crystals, our DFT code's and VASP's mean charges of an element differed by 0.01 e in the median, and by about 0.3 e at most, in perchlorates, where our DFT code's match a calculation with all the electrons."}, "notes": ["Sites are numbered by element in the order of the structure's list, and are given only where an element's atoms differ by 0.05 e or more.", "A Bader charge is not an oxidation state: in a salt it's usually smaller, and in an alloy it also counts how the atoms share the space.", "Our own script averages the atoms' charges, and gives any maximum of the density on a bond between two like atoms of a non-metal or metalloid to those atoms.", "Electrons between the atoms, as in an electride, count as an atom's unless the density has a maximum there."], "values": {"mean_charges_e": {"Y": 1.64, "Ag": -0.34, "Ga": 0.01}, "charges_of_unlike_sites_e": {"Ga1": -0.05, "Ga2": -0.04, "Ga3": 0.01, "Ga4": -0.02, "Ga5": 0.09}, "mean_basin_volumes_Å3": {"Y": 17.3, "Ag": 18.5, "Ga": 17.7}}, "structure": {"cell": {"a": 5.63, "b": 9.419, "c": 8.8}, "sites": [["Y", "2a", 0, 0, 0], ["Ag", "2b", 0, 0.5, 0.2606], ["Ag", "8e", 0.2491, 0.2563, 0.7468], ["Ga", "2a", 0, 0, 0.3562], ["Ga", "2a", 0, 0, 0.6454], ["Ga", "2b", 0, 0.5, 0.7329], ["Ga", "4d", 0, 0.3207, 0.4941], ["Ga", "4d", 0, 0.3475, 0.0004]], "relaxed_in": "r²SCAN", "starting_structure": "a calculated one from the Alexandria database"}, "ground_state": {"method": "r²SCAN", "program": "our DFT code", "energy_above_hull_meV_per_atom": 70, "magnetic_order": "none"}, "run_times": {"this_property": ["Our DFT code, r²SCAN single point with Bader charges (13 atoms, 384 k-points): 24 s on 16 vCPUs (Intel Xeon)."]}}